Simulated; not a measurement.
{"formula": "Cu2CdGeS4", "space_group": "Pmn2_1", "property": "point defect", "of": {"defect": "Ge on Cu's site"}, "method": {"name": "HSE06 supercell at one k-point, with the atoms held where r²SCAN left them after a search in PBEsol, and corrected for its size", "program": "VASP 6.6.1, with our DFT code for the band gap and the permittivities, and pydefect 0.10.1 for the correction", "known_error": "This sort of defect wasn't checked systematically, but donors' levels deeper than 0.1 eV were 0.3 eV from measured ones on average, and anion vacancies' 0.5 eV."}, "notes": ["Charges from +3 to +1 were calculated, in a supercell of 64 atoms whose images lie 11.9 Å apart. There, at one mean-value k-point, away from Γ, VASP relaxed nine defect structures with PBEsol, and then, with r²SCAN, the best at each charge that the defect held. A relaxation stops, often at its first step in the second functional, once it is predicted to gain under 4 meV more in the first or 8 meV in the second, and that gain is counted. One that runs out of steps may have up to 50 meV left. The size correction (after Kumagai and Oba) uses a static permittivity of 9.8 to 10.7 by axis.", "Only the nearest neighbours are listed, so longer bonds may be left out.", "A shallow level's depth isn't the hybrid's own, since the model takes its mass and permittivity from the study in r²SCAN.", "The remaining notes are on the crystal's structure and ground state.", "r²SCAN puts Cu's and Ag's filled d levels too high, so such a compound's gap is typically 0.6 to 1.1 eV too narrow, and can close."], "caution": "Some of these results are doubtful; see the notes after them.", "structure": {"cell": {"a": 7.698, "b": 6.536, "c": 6.293}, "sites": [["Cu", "4b", 0.2494, 0.172, 0], ["Cd", "2a", 0, 0.3423, 0.498], ["Ge", "2a", 0, 0.6776, 0.9958], ["S", "2a", 0, 0.3451, 0.9027], ["S", "2a", 0, 0.7047, 0.3523], ["S", "4b", 0.2304, 0.8449, 0.863]], "relaxed_in": "r²SCAN", "starting_structure": "a measured one from the Crystallography Open Database"}, "values": {"host_band_gap_eV": 1.67, "stable_charges": [1, 0], "further_charges_may_be_stable": true, "transition_levels": [{"charges": "+1/0", "above_valence_band_eV": 1.65, "below_conduction_band_eV": 0.02, "kind": "shallow donor"}]}, "ground_state": {"method": "r²SCAN", "program": "our DFT code", "energy_above_hull_meV_per_atom": 0, "magnetic_order": "none"}, "notes_on_the_results": {"notes": ["VASP then ran HSE06 on three of the defect's structures and on the perfect cell, with the atoms held. Those are the states that were stable in r²SCAN or might become so, and the hybrid hasn't tested any other charge. The valence-band top is the perfect cell's highest level, moved by r²SCAN's step from its k-point to the true top, and the gap of 1.7 eV is HSE06's by our DFT code.", "As the Fermi level rises through the gap, the defect's charge goes from +1 to 0. (+1/0) is shallow: no supercell had that charge, and a hydrogen-like model with a calculated band mass of 0.17 free-electron masses binds it by roughly 0.022 eV. No negative state was found to be stable in the gap.", "Counting from the valence-band top, the study from r²SCAN's energies, in the same gap, has (+2/+1) at 0.07 eV; (+1/0) shallow, about 0.022 eV from the conduction-band bottom by a hydrogen-like model.", "At a charge of +1, it has 4 S at 2.51 to 2.61 Å, where Cu had 4 S at 2.30 Å.", "No run was made at a charge of 0, so a deeper state there isn't ruled out. No run was made at a negative charge, since the search stops where PBEsol shows no level of the defect's own for more electrons, so such a state isn't ruled out."]}, "run_times": {"this_property": ["Our DFT code, r²SCAN single point (16 atoms, 36 k-points): 9 s on 4 vCPUs (AMD EPYC).", "Our DFT code, HSE06 single point (16 atoms, 54 k-points): 75 s on 16 vCPUs (AMD EPYC).", "Our DFT code, r²SCAN single point with band energies (16 atoms, 64 k-points, bands at 4 k-points): 14 s on 4 vCPUs (AMD EPYC).", "Our DFT code, r²SCAN DFPT Γ-point phonons, permittivity and Born charges with their ground state (16 atoms, 72 k-points, 504-point k-mesh for the density and further k-points of its own for the field's response): 3.0 min on 16 vCPUs (AMD EPYC).", "pydefect, finite-size charge corrections, 15 runs: 1 to 3 s each on 4 vCPUs, summing to 31 s.", "Its runs, timed or not, include those on the perfect crystal, and the semilocal search for the defect's structures."]}}